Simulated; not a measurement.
{"formula": "PbTiO4", "space_group": "I4_1md", "property": "elastic stiffness", "method": {"name": "r²SCAN, from the stresses under small strains with the atoms relaxed, at 0 K", "program": "dft", "known_error": "In our tests of r²SCAN on semiconductors and insulators without moments, the bulk modulus was typically 6% from the measured one (167 crystals), and the shear modulus 4%, mostly too high (57)."}, "notes": ["The values leave out spin–orbit coupling.", "The remaining notes are on the crystal's structure and ground state.", "The gap in r²SCAN is typically 20 to 30% too narrow, by our tests."], "caution": "Some of these results are doubtful; see the notes after them.", "values": {"bulk_modulus_GPa": null, "shear_modulus_GPa": null, "young_modulus_GPa": null, "poisson_ratio": null, "elastically_stable": null, "elastic_constants_GPa": null, "density_g_per_cm3": 7.27}, "structure": {"cell": {"a": 6.745, "c": 6.41}, "sites": [["Pb", "4a", 0, 0, 0], ["Ti", "4a", 0, 0, 0.4947], ["O", "8b", 0, 0.3021, 0.5214], ["O", "8b", 0, 0.3105, 0.9758]], "relaxed_in": "r²SCAN", "starting_structure": "a calculated one from the Alexandria database"}, "ground_state": {"method": "r²SCAN", "program": "dft", "energy_above_hull_meV_per_atom": 75, "magnetic_order": "none"}, "notes_on_the_results": {"notes": ["Two cells with opposite strains lie on average 0.07 meV per atom lower than they would if their stress were linear in the strain, so the stresses give no reliable elastic constants. That happens where the structure is a shallow saddle at 0 K, so that a small strain of either sign tips its atoms off their places.", "A linear fit to the stresses all the same gives, in GPa, C₁₁ = 354, C₁₂ = 32.1, C₁₃ = 149, C₃₃ = 373, C₄₄ = 57.6, C₆₆ = 19.3 (atoms relaxed under strains of about 1%, x along a and y in the plane of a and b). Hill's mean of those gives a bulk modulus of 190 GPa and a shear modulus of 62.4 GPa. These numbers may be far off, and don't count as results."]}, "run_times": {"this_property": ["r²SCAN relaxation in a fixed cell for the elastic constants, 5 runs (12 atoms, 5×5×5 k-mesh): from 6 s (1 step) to 1.9 min (9 steps) on 4 vCPUs, summing to 4.0 min."]}}